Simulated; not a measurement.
{"formula": "Ca6Cr2N6H", "space_group": "R-3", "property": "altermagnetism and spin splitting", "method": {"name": "r²SCAN", "program": "dft", "known_error": "Its classing of a given order agreed with a second analysis for all 137 antiferromagnets in our tests, so it is as sure as the calculated order and structure."}, "notes": ["These values belong to the calculated collinear order, which may well not be the real one, and another order would have others.", "The remaining notes are on the crystal's structure and ground state.", "r²SCAN can choose the wrong magnetic order, or give one to a crystal that really has none."], "caution": "The crystal's structure or ground state is in some doubt; see the notes after the results.", "values": {"is_altermagnet": false, "largest_spin_moment_within_a_sphere_μB": 1.04}, "structure": {"cell": {"a": 8.964, "c": 9.18}, "sites": [["Ca", "18f", 0.0541, 0.2688, 0.1586], ["Cr", "6c", 0, 0, 0.3762], ["N", "18f", 0.0444, 0.2104, 0.6813], ["H", "3a", 0, 0, 0]], "relaxed_in": "r²SCAN", "starting_structure": "a calculated one from the Materials Project"}, "ground_state": {"method": "r²SCAN", "program": "dft", "energy_above_hull_meV_per_atom": 0, "magnetic_order": "antiferromagnetic", "kind_of_order_is_decided_in_this_method": false}, "notes_on_the_results": {"notes": ["In the calculated order, spins are opposed in all of the Cr–Cr pairs at 2.27 Å. The real crystal's pattern can be another.", "It isn't an altermagnet, since a translation takes one spin's atoms to the other's, which makes the two spins' bands the same at every k-point. None of the orders that were searched is one.", "The remaining notes are on the crystal's structure and ground state.", "The magnetic order is undecided, since the states that were compared may fill their orbitals differently.", "In its magnetic order, a distortion shifts atoms by up to 0.04 Å, which is averaged out in the structure that is given.", "Calculated moments can open a gap as narrow as this crystal's in one that is really a metal, as r²SCAN's do in TaSe₂, though a real gap may also be wider."]}}